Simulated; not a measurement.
{"material": "amorphous SiO₂/largely crystalline HfO₂ with an oxide layer of 50% Ba and 50% Th", "family": "dipole layers between amorphous silica and largely crystalline hafnia", "design": {"dopant": "Ba", "codopant": "Th", "share": 50}, "added_cations_1e14_per_cm2": {"Ba": 3.63, "Th": 3.63}, "method": "Learned potentials made this structure. NEP89 quenched the two films, and PET-MAD relaxed them, and then, with every mass set to 25 u, melted the middle of the stack at 5000 K, held it at 3200 K for 4.5 ps, cooled it to 1400 K in 9 ps and then to 100 K, and relaxed it. r²SCAN at 500 eV (PAW, Γ point, dipole correction) then relaxed it for up to 12 steps, towards 0.12 eV/Å. Atoms tagged 0 stayed where the potentials put them, and those tagged 2 moved as one body. The undoped stacks' and crystalline oxides' values were calculated beforehand in the DFT code, with the same PAW files. A threshold shift is the vacuum step of a blank, which is the same stack with a layer of HfO₂, less this stack's.", "check_against_measurements": "This method missed its check: for six elements, differences between mean shifts were 0.32 V off, where 0.25 was allowed and predicting no change gives 0.44. That supports a large change's direction, and not its size. The other quantities are unchecked. No measured shift was compared for Ba. No measured shift was compared for Th.", "limits": "There is no silicon channel, gate metal or fixed charge, and the layer was put at the interface by hand. The potentials have no explicit long-range electrostatics. PET-MAD's energies favour large dipoles more than r²SCAN's do, so it probably exaggerates differences between layers. The slab's free faces can set its gap. The melt's height is fixed by an assumed volume for each oxide, which the added thickness mostly repeats.", "note": "This is one small glass. Its step scatters from glass to glass by 0.6 to 1.2 V, depending on the layer, so only the mean of many is a prediction. A state's shares are as the DFT code divides it among the atoms, and another division would give other shares.", "zero_of_the_shifts": "The blank only adds HfO₂ to HfO₂, which should shift nothing, yet its vacuum step lies 0.26 ± 0.05 V from that of the stack with no layer, for an unknown cause. So the zero of these shifts is unsure by about that much, and those from the blank were mostly more negative than the measured ones.", "threshold_shift_of_all_cells_V": {"mean": -1.018, "standard_error": 0.074, "cells": 128, "mean_from_the_stack_with_no_layer": -0.753}, "r2SCAN": {"vacuum_step_hafnia_less_silica_eV": 0.064, "slab_gap_eV": 3.161, "highest_filled_state_shares": {"O": 0.95, "Si": 0.0, "Hf": 0.05, "Th": 0.0, "Ba": 0.0}, "lowest_empty_state_shares": {"O": 0.59, "Si": 0.08, "Hf": 0.02, "Th": 0.06, "Ba": 0.25}, "threshold_shift_V": -1.741, "largest_force_left_eV_per_angstrom": 0.087, "dopants": {"Ba": {"effective_coordination_number": 5.18, "oxygen_bond_angstrom": 2.672, "share_of_its_oxygens_on_Si": 0.61, "share_of_its_oxygens_on_Hf": 0.57}, "Th": {"effective_coordination_number": 5.35, "oxygen_bond_angstrom": 2.323, "share_of_its_oxygens_on_Si": 0.55, "share_of_its_oxygens_on_Hf": 0.64}}, "Si_O_Si_bridges": 39, "oxygens_on_one_Si": 18, "O_O_bonds": 0}, "structure_from_the_learned_potentials": {"cell_angstrom": [10.5, 10.5, 30.0], "elements": "O O O O Si O O Si Si Si O O Si O O O O Si Si O O O O O Si Si O Si O O O O O Si Si Si O Si Si Si Si O O O O O O Si O O O O O O O O O O Si Si Si O O Si O O Si O O O Si O O O Hf O O Hf O O O Hf O O Hf O Hf Hf O O O O Hf Hf Hf O O O Hf Hf O O O O O O O Hf Hf Hf Hf O O Hf Hf O O O O Hf O O Hf Hf O Hf O Hf O O O Hf O O O O O O Hf O O O O O O Th O O Th O Ba O O O O Ba O Ba O Th O Th O Ba", "tags": "01001011111001110110111010011010100000000111001001101010000100000110111021211212122221222112111221122222221111111222111112112112121212122222121111111111111111111111", "positions_angstrom": [[6.782, 2.084, 7.574], [3.873, 1.617, 16.081], [2.41, 1.189, 8.372], [6.141, 0.869, 5.335], [3.84, 4.047, 13.241], [6.708, 7.78, 6.603], [5.456, 6.933, 16.106], [0.112, 9.961, 15.905], [10.1, 4.247, 9.562], [5.921, 7.872, 14.828], [1.015, 3.353, 9.672], [4.824, 8.987, 5.456], [7.979, 6.825, 7.021], [2.506, 1.461, 10.836], [4.628, 5.794, 10.304], [10.256, 8.087, 10.463], [10.348, 5.186, 8.256], [2.363, 2.41, 9.521], [9.055, 7.117, 9.917], [9.706, 1.882, 7.977], [9.653, 0.069, 14.672], [6.721, 7.212, 13.509], [9.648, 5.664, 10.459], [5.014, 4.557, 7.772], [6.684, 7.96, 12.017], [10.426, 5.354, 6.641], [1.465, 5.712, 6.189], [3.696, 3.221, 16.325], [1.985, 9.159, 9.554], [2.702, 5.34, 8.467], [8.852, 3.391, 10.009], [10.083, 3.88, 6.084], [0.604, 1.62, 12.786], [9.359, 0.531, 8.811], [7.016, 2.098, 5.962], [4.957, 0.007, 6.063], [5.346, 5.989, 5.513], [6.513, 0.741, 8.431], [1.21, 9.049, 8.095], [5.143, 7.518, 6.123], [9.977, 2.309, 6.43], [7.708, 7.225, 10.945], [1.074, 9.358, 12.174], [10.314, 4.726, 16.87], [9.336, 6.486, 6.146], [7.905, 10.429, 8.45], [5.096, 7.84, 11.61], [2.366, 6.455, 7.34], [0.948, 1.643, 6.096], [7.132, 9.495, 12.159], [6.063, 1.064, 9.969], [7.331, 5.355, 7.21], [3.492, 4.033, 14.851], [8.602, 1.874, 5.622], [3.684, 3.386, 9.612], [1.222, 7.476, 7.885], [6.362, 3.542, 5.561], [3.753, 7.246, 6.986], [2.174, 0.802, 6.776], [3.948, 6.682, 11.516], [5.979, 4.816, 6.491], [10.334, 9.829, 8.37], [5.356, 10.391, 7.66], [4.13, 4.898, 9.088], [1.809, 9.721, 6.747], [3.859, 5.669, 12.818], [2.144, 1.76, 12.37], [3.577, 0.885, 5.955], [9.534, 0.73, 10.382], [5.166, 3.29, 12.721], [1.356, 8.47, 10.882], [8.545, 7.534, 8.341], [7.683, 5.664, 22.839], [7.358, 5.095, 17.864], [2.431, 6.783, 23.136], [2.517, 6.912, 21.025], [3.143, 5.521, 17.436], [9.433, 1.532, 23.137], [7.222, 7.967, 18.569], [7.681, 8.19, 22.647], [7.931, 1.903, 18.591], [4.181, 4.2, 24.236], [4.173, 2.943, 22.652], [5.932, 8.156, 24.598], [2.431, 1.535, 23.137], [2.479, 3.357, 12.654], [5.933, 6.782, 23.13], [4.181, 9.449, 24.233], [2.434, 5.349, 24.665], [1.521, 0.296, 15.973], [6.926, 8.854, 15.661], [0.678, 8.19, 22.649], [7.784, 8.196, 20.506], [3.794, 10.491, 15.002], [4.071, 3.079, 20.55], [5.935, 5.348, 24.659], [0.68, 2.941, 22.654], [7.554, 10.197, 20.128], [5.637, 8.704, 17.588], [5.932, 1.532, 23.135], [9.432, 2.905, 24.607], [2.429, 8.157, 24.605], [5.932, 0.096, 24.662], [2.433, 0.098, 24.663], [4.181, 0.418, 22.843], [7.681, 2.94, 22.651], [5.736, 1.867, 21.025], [8.706, 3.709, 17.802], [6.17, 0.96, 19.339], [0.72, 2.637, 20.541], [4.084, 8.087, 20.45], [4.575, 7.298, 18.662], [9.53, 10.338, 17.126], [0.681, 9.445, 24.234], [7.682, 9.445, 24.232], [9.432, 0.095, 24.664], [0.709, 1.272, 18.923], [3.767, 9.398, 16.758], [5.02, 4.591, 19.729], [9.349, 0.442, 19.244], [9.373, 6.99, 20.998], [7.682, 0.415, 22.845], [1.434, 4.823, 18.256], [5.25, 5.409, 17.996], [9.431, 8.153, 24.602], [0.742, 7.788, 20.382], [2.479, 1.66, 20.989], [7.683, 4.198, 24.232], [5.963, 7.38, 20.996], [9.431, 5.348, 24.661], [4.888, 9.754, 19.382], [0.682, 4.197, 24.238], [2.273, 9.162, 19.792], [5.931, 2.908, 24.603], [6.253, 0.175, 17.387], [0.682, 0.414, 22.844], [0.684, 5.662, 22.845], [2.43, 2.907, 24.609], [9.434, 6.781, 23.132], [4.173, 8.192, 22.649], [9.606, 1.474, 20.97], [4.181, 5.666, 22.844], [9.816, 9.053, 19.624], [0.767, 6.659, 18.758], [5.093, 3.746, 16.887], [7.563, 0.766, 15.682], [8.542, 2.715, 16.024], [4.553, 8.608, 14.305], [9.554, 10.483, 12.353], [2.235, 3.174, 17.067], [9.171, 7.195, 17.176], [7.769, 1.572, 12.867], [2.458, 7.265, 11.265], [4.3, 1.867, 18.906], [2.224, 3.991, 19.939], [0.518, 2.807, 15.151], [10.169, 3.819, 19.256], [2.68, 7.028, 15.526], [0.41, 8.403, 15.729], [5.75, 0.999, 12.159], [3.2, 0.85, 13.226], [2.728, 0.379, 18.371], [5.638, 0.575, 14.395], [7.728, 4.232, 11.909]]}, "structure_after_r2SCAN": {"cell_angstrom": [10.5, 10.5, 30.0], "elements": "O O O O Si O O Si Si Si O O Si O O O O Si Si O O O O O Si Si O Si O O O O O Si Si Si O Si Si Si Si O O O O O O Si O O O O O O O O O O Si Si Si O O Si O O Si O O O Si O O O Hf O O Hf O O O Hf O O Hf O Hf Hf O O O O Hf Hf Hf O O O Hf Hf O O O O O O O Hf Hf Hf Hf O O Hf Hf O O O O Hf O O Hf Hf O Hf O Hf O O O Hf O O O O O O Hf O O O O O O Th O O Th O Ba O O O O Ba O Ba O Th O Th O Ba", "tags": "01001011111001110110111010011010100000000111001001101010000100000110111021211212122221222112111221122222221111111222111112112112121212122222121111111111111111111111", "positions_angstrom": [[6.782, 2.084, 7.574], [4.212, 1.939, 16.079], [2.41, 1.189, 8.372], [6.141, 0.869, 5.335], [4.099, 4.225, 13.202], [6.708, 7.78, 6.603], [5.822, 7.285, 16.091], [0.453, 10.293, 15.872], [10.148, 4.277, 9.594], [6.265, 8.204, 14.804], [1.054, 3.372, 9.667], [4.824, 8.987, 5.456], [7.979, 6.825, 7.021], [2.575, 1.49, 10.827], [4.686, 5.868, 10.219], [10.391, 8.115, 10.423], [10.348, 5.186, 8.256], [2.39, 2.416, 9.514], [9.17, 7.158, 9.906], [9.706, 1.882, 7.977], [9.94, 0.345, 14.664], [6.975, 7.43, 13.497], [9.782, 5.718, 10.468], [5.014, 4.557, 7.772], [6.864, 8.11, 11.982], [10.426, 5.354, 6.641], [1.465, 5.712, 6.189], [4.067, 3.547, 16.312], [2.064, 9.204, 9.491], [2.702, 5.34, 8.467], [8.894, 3.458, 10.086], [10.083, 3.88, 6.084], [0.852, 1.792, 12.818], [9.359, 0.531, 8.811], [7.016, 2.098, 5.962], [4.957, 0.007, 6.063], [5.346, 5.989, 5.513], [6.513, 0.741, 8.431], [1.21, 9.049, 8.095], [5.143, 7.518, 6.123], [9.977, 2.309, 6.43], [7.864, 7.303, 10.952], [1.211, 9.449, 12.12], [10.75, 5.098, 16.784], [9.336, 6.486, 6.146], [7.905, 10.429, 8.45], [5.292, 7.923, 11.547], [2.366, 6.455, 7.34], [0.948, 1.643, 6.096], [7.317, 9.646, 12.082], [6.073, 1.081, 9.952], [7.331, 5.355, 7.21], [3.766, 4.258, 14.806], [8.602, 1.874, 5.622], [3.709, 3.396, 9.608], [1.222, 7.476, 7.885], [6.362, 3.542, 5.561], [3.753, 7.246, 6.986], [2.174, 0.802, 6.776], [4.115, 6.799, 11.448], [5.979, 4.816, 6.491], [10.334, 9.829, 8.37], [5.356, 10.391, 7.66], [4.13, 4.898, 9.088], [1.809, 9.721, 6.747], [4.075, 5.828, 12.766], [2.38, 1.898, 12.363], [3.577, 0.885, 5.955], [9.576, 0.779, 10.36], [5.442, 3.495, 12.688], [1.475, 8.533, 10.847], [8.545, 7.534, 8.341], [8.114, 6.088, 22.766], [7.772, 5.452, 17.745], [2.862, 7.207, 23.063], [2.938, 7.308, 20.954], [3.563, 5.838, 17.365], [9.864, 1.956, 23.064], [7.623, 8.357, 18.512], [8.112, 8.614, 22.574], [8.33, 2.264, 18.454], [4.612, 4.624, 24.163], [4.604, 3.367, 22.58], [6.363, 8.58, 24.526], [2.862, 1.959, 23.064], [2.765, 3.494, 12.595], [6.365, 7.206, 23.058], [4.612, 9.873, 24.16], [2.865, 5.773, 24.592], [1.864, 0.622, 15.895], [7.3, 9.201, 15.576], [1.11, 8.614, 22.576], [8.212, 8.588, 20.453], [4.111, 10.804, 15.032], [4.5, 3.49, 20.487], [6.366, 5.772, 24.586], [1.111, 3.365, 22.581], [7.96, 10.587, 20.065], [6.027, 9.057, 17.56], [6.364, 1.956, 23.062], [9.864, 3.329, 24.534], [2.86, 8.581, 24.532], [6.363, 0.52, 24.589], [2.864, 0.522, 24.59], [4.612, 0.842, 22.77], [8.112, 3.364, 22.578], [6.169, 2.282, 20.951], [9.131, 4.083, 17.7], [6.584, 1.346, 19.285], [1.138, 3.037, 20.48], [4.507, 8.47, 20.395], [4.977, 7.648, 18.618], [9.902, 10.699, 17.097], [1.113, 9.869, 24.161], [8.114, 9.869, 24.159], [9.864, 0.519, 24.591], [1.106, 1.655, 18.869], [4.113, 9.726, 16.758], [5.459, 4.971, 19.639], [9.752, 0.832, 19.204], [9.803, 7.379, 20.915], [8.114, 0.839, 22.772], [1.839, 5.198, 18.213], [5.66, 5.771, 17.901], [9.862, 8.578, 24.529], [1.171, 8.18, 20.314], [2.906, 2.053, 20.888], [8.115, 4.622, 24.159], [6.393, 7.776, 20.93], [9.862, 5.772, 24.588], [5.286, 10.144, 19.338], [1.114, 4.621, 24.165], [2.684, 9.55, 19.735], [6.362, 3.332, 24.53], [6.608, 0.531, 17.338], [1.114, 0.838, 22.771], [1.115, 6.086, 22.772], [2.862, 3.331, 24.536], [9.865, 7.205, 23.059], [4.604, 8.616, 22.576], [10.014, 1.889, 20.904], [4.612, 6.09, 22.771], [10.232, 9.453, 19.58], [1.215, 7.058, 18.671], [5.491, 4.101, 16.773], [7.906, 1.158, 15.679], [8.963, 3.109, 15.912], [4.906, 8.943, 14.263], [9.769, 10.673, 12.38], [2.635, 3.492, 17.105], [9.565, 7.539, 17.168], [8.037, 1.735, 12.889], [2.616, 7.368, 11.22], [4.739, 2.286, 18.841], [2.636, 4.402, 19.904], [0.956, 3.106, 15.154], [10.585, 4.197, 19.17], [3.014, 7.418, 15.58], [0.758, 8.737, 15.702], [5.993, 1.164, 12.176], [3.489, 1.024, 13.188], [3.143, 0.791, 18.384], [5.948, 0.899, 14.412], [7.951, 4.404, 12.09]]}, "run_times": ["melt and quench of 2 cells with the learned potential PET-MAD, 64 runs (164 atoms): 2,105 to 6,146 s each on 4 vCPUs (AMD EPYC, Intel Xeon).", "r²SCAN relaxation, 128 runs (164 atoms): 163 to 2,644 s each on 16 vCPUs (AMD EPYC, Intel Xeon).", "HSE06 single point, 4 runs (164 atoms): 470 to 730 s each on 16 vCPUs (AMD EPYC, Intel Xeon)."]}